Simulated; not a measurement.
{"formula": "NaSrInBr6", "space_group": "P-31c", "property": "Bader charges", "method": {"name": "r²SCAN+rVV10, with Bader's analysis of the density", "program": "our DFT code", "known_error": "In our tests on over 100 crystals, our DFT code's and VASP's mean charges of an element differed by 0.01 e in the median, and by about 0.3 e at most, in perchlorates, where our DFT code's match a calculation with all the electrons."}, "notes": ["A Bader charge is not an oxidation state: in a salt it's usually smaller, and in an alloy it also counts how the atoms share the space.", "Our own script averages the atoms' charges, and gives any maximum of the density on a bond between two like atoms of a non-metal or metalloid to those atoms.", "The remaining notes are on the crystal's structure and ground state.", "The gap of a halide in r²SCAN+rVV10 is typically 25 to 35% too narrow, by our tests."], "structure": {"cell": {"a": 7.293, "c": 12.569}, "sites": [["Na", "2b", 0, 0, 0], ["Sr", "2c", "1/3", "2/3", 0.25], ["In", "2d", "2/3", "1/3", 0.25], ["Br", "12i", 0.036, 0.3644, 0.6246]], "relaxed_in": "r²SCAN+rVV10", "starting_structure": "a calculated one from the Alexandria database"}, "values": {"mean_charges_e": {"Na": 0.89, "Sr": 1.6, "In": 1.55, "Br": -0.67}, "mean_basin_volumes_Å3": {"Na": 10.1, "Sr": 19.5, "In": 15.2, "Br": 40.4}}, "ground_state": {"method": "r²SCAN+rVV10", "program": "our DFT code", "energy_above_hull_meV_per_atom": 40, "magnetic_order": "none"}, "run_times": {"this_property": ["Our DFT code, r²SCAN+rVV10 single point with Bader charges (18 atoms, 75 k-points): 11 s on 16 vCPUs (Intel Xeon)."]}}